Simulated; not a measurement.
{"material": "amorphous SiO₂/largely crystalline HfO₂ with an oxide layer of 75% Ca and 25% Sr", "family": "dipole layers between amorphous silica and largely crystalline hafnia", "design": {"dopant": "Sr", "codopant": "Ca", "share": 75}, "added_cations_1e14_per_cm2": {"Ca": 5.44, "Sr": 1.81}, "method": "Learned potentials made this structure. NEP89 quenched the two films, and PET-MAD relaxed them, and then, with every mass set to 25 u, melted the middle of the stack at 5000 K, held it at 3200 K for 4.5 ps, cooled it to 1400 K in 9 ps and then to 100 K, and relaxed it. r²SCAN at 500 eV (PAW, Γ point, dipole correction) then relaxed it for up to 12 steps, towards 0.12 eV/Å. Atoms tagged 0 stayed where the potentials put them, and those tagged 2 moved as one body. The undoped stacks' and crystalline oxides' values were calculated beforehand in the DFT code, with the same PAW files. A threshold shift is the vacuum step of a blank, which is the same stack with a layer of HfO₂, less this stack's.", "check_against_measurements": "This method missed its check: for six elements, differences between mean shifts were 0.32 V off, where 0.25 was allowed and predicting no change gives 0.44. That supports a large change's direction, and not its size. The other quantities are unchecked. No measured shift was compared for Ca. Measured with Sr alone, in other stacks: the most negative of five caps of unknown dose (Kirsch et al., Applied Physics Letters, 2008), whose shifts were 0.25 to 0.6 V in size (Sivasubramani et al., VLSI Symposium 2007).", "limits": "There is no silicon channel, gate metal or fixed charge, and the layer was put at the interface by hand. The potentials have no explicit long-range electrostatics. PET-MAD's energies favour large dipoles more than r²SCAN's do, so it probably exaggerates differences between layers. The slab's free faces can set its gap. The melt's height is fixed by an assumed volume for each oxide, which the added thickness mostly repeats.", "note": "This is one small glass. Its step scatters from glass to glass by 0.6 to 1.2 V, depending on the layer, so only the mean of many is a prediction. A state's shares are as the DFT code divides it among the atoms, and another division would give other shares.", "zero_of_the_shifts": "The blank only adds HfO₂ to HfO₂, which should shift nothing, yet its vacuum step lies 0.26 ± 0.05 V from that of the stack with no layer, for an unknown cause. So the zero of these shifts is unsure by about that much, and those from the blank were mostly more negative than the measured ones.", "threshold_shift_of_all_cells_V": {"mean": -0.994, "standard_error": 0.088, "cells": 128, "mean_from_the_stack_with_no_layer": -0.729}, "r2SCAN": {"vacuum_step_hafnia_less_silica_eV": -0.036, "slab_gap_eV": 4.164, "highest_filled_state_shares": {"O": 0.94, "Si": 0.04, "Hf": 0.0, "Ca": 0.0, "Sr": 0.01}, "lowest_empty_state_shares": {"O": 0.69, "Si": 0.25, "Hf": 0.01, "Ca": 0.05, "Sr": 0.01}, "threshold_shift_V": -1.552, "largest_force_left_eV_per_angstrom": 0.116, "dopants": {"Ca": {"effective_coordination_number": 4.58, "oxygen_bond_angstrom": 2.331, "share_of_its_oxygens_on_Si": 0.71, "share_of_its_oxygens_on_Hf": 0.43}, "Sr": {"effective_coordination_number": 4.68, "oxygen_bond_angstrom": 2.484, "share_of_its_oxygens_on_Si": 0.33, "share_of_its_oxygens_on_Hf": 0.67}}, "Si_O_Si_bridges": 40, "oxygens_on_one_Si": 16, "O_O_bonds": 0}, "structure_from_the_learned_potentials": {"cell_angstrom": [10.5, 10.5, 29.0], "elements": "O Si O O Si O O O O O O O Si Si O O Si Si O O Si O O O O O O Si Si O Si Si O Si Si Si O Si O O O Si Si O O O O O Si Si O O Si Si O O O O O O Si O O O O Si O O O O Si O O O O Hf O O Hf O O O O O O O Hf O O O O O O Hf O O O O Hf O O O Hf Hf O O Hf Hf O O O O O O O O Hf O Hf O Hf Hf O Hf O Hf O Hf O Hf Hf O Hf O O Hf O Hf Hf O O Hf O Hf Ca Ca O Ca O Ca O Ca Ca Sr O O O Sr O O", "tags": "1110101000100111000001001001111110110001010111110001001000010100101100101222221122111122212121221122121111222111111212221222212121112121222112111111111111111111", "positions_angstrom": [[0.732, 3.41, 12.453], [2.653, 7.278, 11.935], [8.494, 2.03, 12.192], [10.174, 3.996, 5.364], [4.305, 0.955, 10.737], [6.128, 1.006, 5.842], [3.545, 1.888, 9.586], [4.032, 7.667, 8.465], [0.287, 7.834, 7.68], [8.171, 8.088, 8.029], [5.829, 1.414, 10.444], [9.475, 1.37, 5.755], [5.433, 10.312, 6.736], [3.468, 3.515, 9.552], [10.01, 8.237, 9.957], [8.93, 10.119, 11.25], [9.619, 8.668, 8.429], [2.504, 10.096, 6.998], [2.319, 4.42, 5.742], [2.261, 8.677, 6.195], [0.765, 8.012, 6.135], [6.825, 7.17, 10.019], [1.303, 0.606, 6.625], [10.314, 9.224, 5.524], [6.871, 7.71, 16.266], [5.412, 8.695, 6.418], [7.575, 3.194, 5.666], [6.104, 1.108, 17.587], [3.142, 9.242, 16.386], [4.617, 4.186, 10.476], [6.861, 7.195, 11.676], [8.962, 1.237, 10.925], [10.172, 4.374, 10.011], [4.936, 7.294, 7.161], [4.854, 5.113, 11.826], [0.592, 3.248, 10.882], [6.409, 2.52, 7.968], [6.594, 1.3, 9.029], [6.242, 6.45, 7.608], [1.997, 3.798, 10.171], [8.523, 5.543, 8.588], [9.5, 8.65, 11.526], [10.264, 0.127, 6.409], [8.129, 1.318, 9.506], [7.128, 2.264, 18.171], [3.891, 9.374, 17.848], [4.284, 4.444, 13.154], [6.077, 8.289, 12.515], [9.132, 2.937, 6.072], [0.816, 5.0, 5.996], [6.099, 10.469, 8.219], [2.423, 8.091, 10.478], [6.217, 2.586, 6.343], [9.75, 4.507, 8.461], [0.097, 8.586, 12.651], [9.269, 3.171, 7.676], [0.504, 5.069, 7.594], [4.152, 6.164, 6.284], [0.719, 6.55, 5.432], [4.337, 9.836, 10.365], [3.755, 4.588, 6.515], [1.434, 6.25, 11.847], [2.544, 9.824, 8.59], [3.454, 4.271, 8.079], [2.869, 8.185, 13.234], [7.463, 6.754, 8.601], [3.8, 1.097, 12.245], [10.495, 1.793, 10.461], [3.888, 0.28, 6.595], [4.923, 3.544, 6.016], [3.446, 8.838, 9.483], [9.679, 10.195, 7.872], [4.323, 8.406, 15.645], [2.809, 2.446, 21.616], [0.083, 2.437, 21.811], [4.213, 7.687, 22.106], [2.841, 0.689, 23.567], [8.093, 0.689, 23.568], [0.198, 7.557, 17.604], [9.459, 9.155, 17.915], [0.077, 5.934, 21.815], [8.087, 4.188, 23.582], [1.549, 5.791, 17.924], [4.746, 2.086, 17.974], [10.297, 0.474, 15.41], [9.905, 2.176, 17.644], [9.46, 4.184, 22.107], [2.837, 4.186, 23.577], [0.402, 0.682, 23.626], [9.799, 7.57, 15.676], [2.8, 5.932, 21.619], [6.553, 4.787, 19.272], [8.05, 5.932, 21.621], [8.104, 5.919, 19.539], [8.06, 2.448, 21.621], [0.084, 9.432, 21.807], [4.034, 6.5, 11.559], [4.518, 6.291, 17.958], [1.551, 2.437, 23.199], [8.09, 7.685, 23.572], [2.668, 0.124, 15.691], [5.648, 7.692, 23.636], [5.544, 8.04, 17.708], [1.977, 4.444, 16.426], [6.267, 0.759, 16.046], [9.282, 4.232, 19.967], [4.213, 4.188, 22.106], [6.802, 2.44, 23.203], [5.33, 9.437, 21.814], [9.175, 6.062, 17.771], [9.101, 0.621, 19.976], [8.997, 5.047, 14.622], [9.291, 7.642, 20.039], [3.741, 4.226, 19.715], [1.811, 0.548, 18.65], [0.398, 7.685, 23.631], [5.411, 4.257, 17.741], [5.653, 0.688, 23.629], [9.465, 7.683, 22.103], [5.646, 4.188, 23.635], [2.735, 9.496, 19.555], [4.219, 0.69, 22.102], [2.838, 7.685, 23.574], [6.797, 5.937, 23.206], [5.334, 2.441, 21.814], [3.154, 2.245, 19.307], [5.326, 5.94, 21.82], [1.002, 1.343, 16.778], [2.807, 9.436, 21.618], [2.952, 6.198, 19.365], [8.204, 6.126, 16.006], [1.991, 2.938, 17.893], [1.55, 9.432, 23.199], [1.548, 7.894, 19.251], [8.059, 9.435, 21.619], [8.793, 2.432, 19.192], [0.396, 4.184, 23.633], [9.47, 0.684, 22.101], [6.8, 9.437, 23.201], [4.016, 0.583, 20.069], [4.039, 7.807, 19.996], [1.546, 5.932, 23.203], [6.917, 7.653, 19.11], [8.216, 9.299, 19.451], [2.737, 2.868, 13.452], [1.107, 6.374, 9.71], [1.34, 2.8, 15.37], [4.009, 6.209, 14.722], [8.481, 7.426, 11.945], [4.641, 9.605, 13.498], [1.846, 5.673, 14.907], [0.066, 6.267, 13.629], [0.984, 9.298, 14.484], [8.238, 9.768, 15.828], [6.391, 5.647, 12.022], [1.744, 8.422, 16.54], [6.714, 4.842, 16.457], [9.479, 2.735, 14.174], [3.904, 4.38, 16.279], [6.534, 10.146, 18.355]]}, "structure_after_r2SCAN": {"cell_angstrom": [10.5, 10.5, 29.0], "elements": "O Si O O Si O O O O O O O Si Si O O Si Si O O Si O O O O O O Si Si O Si Si O Si Si Si O Si O O O Si Si O O O O O Si Si O O Si Si O O O O O O Si O O O O Si O O O O Si O O O O Hf O O Hf O O O O O O O Hf O O O O O O Hf O O O O Hf O O O Hf Hf O O Hf Hf O O O O O O O O Hf O Hf O Hf Hf O Hf O Hf O Hf O Hf Hf O Hf O O Hf O Hf Hf O O Hf O Hf Ca Ca O Ca O Ca O Ca Ca Sr O O O Sr O O", "tags": "1110101000100111000001001001111110110001010111110001001000010100101100101222221122111122212121221122121111222111111212221222212121112121222112111111111111111111", "positions_angstrom": [[0.741, 3.394, 12.412], [2.798, 7.198, 11.853], [8.494, 2.005, 12.12], [10.174, 3.996, 5.364], [4.333, 0.945, 10.703], [6.128, 1.006, 5.842], [3.621, 1.841, 9.489], [4.032, 7.667, 8.465], [0.287, 7.834, 7.68], [8.171, 8.088, 8.029], [5.864, 1.406, 10.457], [9.475, 1.37, 5.755], [5.433, 10.312, 6.736], [3.508, 3.464, 9.518], [10.031, 8.203, 9.931], [9.014, 10.092, 11.252], [9.619, 8.668, 8.429], [2.504, 10.096, 6.998], [2.319, 4.42, 5.742], [2.261, 8.677, 6.195], [0.765, 8.012, 6.135], [6.828, 7.196, 10.001], [1.303, 0.606, 6.625], [10.314, 9.224, 5.524], [7.082, 7.581, 16.054], [5.412, 8.695, 6.418], [7.575, 3.194, 5.666], [6.246, 0.946, 17.265], [3.346, 9.1, 16.196], [4.695, 4.119, 10.398], [6.897, 7.186, 11.653], [8.993, 1.2, 10.878], [10.215, 4.365, 9.992], [4.936, 7.294, 7.161], [4.952, 5.094, 11.706], [0.614, 3.214, 10.846], [6.409, 2.52, 7.968], [6.594, 1.3, 9.029], [6.242, 6.45, 7.608], [2.041, 3.697, 10.153], [8.523, 5.543, 8.588], [9.562, 8.604, 11.5], [10.264, 0.127, 6.409], [8.141, 1.256, 9.469], [7.221, 2.198, 17.778], [4.153, 9.305, 17.614], [4.37, 4.458, 13.035], [6.11, 8.259, 12.507], [9.132, 2.937, 6.072], [0.816, 5.0, 5.996], [6.099, 10.469, 8.219], [2.448, 8.097, 10.472], [6.217, 2.586, 6.343], [9.75, 4.507, 8.461], [0.209, 8.452, 12.554], [9.269, 3.171, 7.676], [0.504, 5.069, 7.594], [4.152, 6.164, 6.284], [0.719, 6.55, 5.432], [4.378, 9.828, 10.341], [3.755, 4.588, 6.515], [1.621, 6.123, 11.726], [2.544, 9.824, 8.59], [3.454, 4.271, 8.079], [3.003, 8.063, 13.171], [7.463, 6.754, 8.601], [3.799, 1.113, 12.188], [10.513, 1.767, 10.406], [3.888, 0.28, 6.595], [4.923, 3.544, 6.016], [3.459, 8.845, 9.479], [9.679, 10.195, 7.872], [4.523, 8.237, 15.484], [3.124, 2.327, 21.31], [0.399, 2.318, 21.504], [4.528, 7.568, 21.8], [3.157, 0.57, 23.261], [8.408, 0.57, 23.261], [0.395, 7.412, 17.506], [9.691, 9.076, 17.629], [0.392, 5.815, 21.509], [8.402, 4.069, 23.275], [1.772, 5.653, 17.743], [4.875, 1.868, 17.653], [10.454, 0.313, 15.225], [9.972, 2.059, 17.393], [9.775, 4.065, 21.8], [3.152, 4.067, 23.27], [0.718, 0.564, 23.319], [10.049, 7.411, 15.495], [3.116, 5.813, 21.312], [6.861, 4.577, 19.016], [8.366, 5.813, 21.314], [8.352, 5.791, 19.266], [8.375, 2.329, 21.314], [0.399, 9.313, 21.501], [4.167, 6.48, 11.332], [4.78, 6.14, 17.67], [1.866, 2.318, 22.892], [8.405, 7.566, 23.265], [2.872, -0.065, 15.424], [5.964, 7.573, 23.33], [5.753, 7.906, 17.502], [2.151, 4.256, 16.3], [6.378, 0.545, 15.73], [9.554, 4.1, 19.673], [4.528, 4.069, 21.799], [7.117, 2.321, 22.897], [5.645, 9.318, 21.508], [9.404, 5.879, 17.516], [9.296, 0.545, 19.671], [9.155, 4.93, 14.391], [9.622, 7.521, 19.681], [4.053, 4.073, 19.408], [1.99, 0.365, 18.405], [0.714, 7.566, 23.324], [5.681, 4.025, 17.501], [5.968, 0.569, 23.322], [9.78, 7.564, 21.797], [5.961, 4.069, 23.328], [2.975, 9.365, 19.285], [4.534, 0.571, 21.796], [3.153, 7.566, 23.267], [7.112, 5.818, 22.9], [5.65, 2.322, 21.507], [3.359, 2.111, 19.05], [5.642, 5.821, 21.513], [1.092, 1.184, 16.618], [3.123, 9.316, 21.311], [3.243, 6.062, 19.095], [8.412, 6.016, 15.777], [2.045, 2.786, 17.78], [1.865, 9.314, 22.892], [1.824, 7.727, 19.086], [8.375, 9.316, 21.312], [8.858, 2.356, 18.937], [0.711, 4.065, 23.326], [9.785, 0.565, 21.794], [7.115, 9.318, 22.894], [4.26, 0.458, 19.783], [4.356, 7.688, 19.674], [1.861, 5.813, 22.896], [7.188, 7.532, 18.865], [8.466, 9.202, 19.158], [2.799, 2.911, 13.358], [1.188, 6.368, 9.642], [1.457, 2.641, 15.241], [4.273, 6.03, 14.726], [8.505, 7.427, 11.92], [4.715, 9.629, 13.507], [2.082, 5.422, 14.737], [0.309, 6.072, 13.517], [1.132, 9.098, 14.388], [8.402, 9.599, 15.54], [6.485, 5.614, 11.95], [1.962, 8.284, 16.446], [6.878, 4.746, 16.178], [9.54, 2.6, 14.112], [4.074, 4.139, 16.168], [6.787, 10.057, 18.082]]}, "run_times": ["melt and quench of 2 cells with the learned potential PET-MAD, 64 runs (160 atoms): 1,913 to 5,039 s each on 4 vCPUs (AMD EPYC, Intel Xeon).", "r²SCAN relaxation, 128 runs (160 atoms): 140 to 830 s each on 16 vCPUs (AMD EPYC, Intel Xeon).", "HSE06 single point, 4 runs (160 atoms): 437 to 638 s each on 16 vCPUs (AMD EPYC)."]}